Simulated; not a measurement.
{"formula": "BiTaO4", "space_group": "C2/c", "property": "band gap", "method": {"name": "HSE06, without phonons or spin–orbit coupling, but for the values that name the coupling", "program": "dft", "known_error": "In our tests on 25 oxides of early transition metals to which it gave 2 to 4 eV, HSE06 missed the measured gap, mostly an edge of absorption, by 0.4 eV on average, and was usually too wide."}, "notes": ["HSE06's band edges were sought on its k-mesh, at points where the ground state's bands lie at or near their edges, and where its own levels pointed to a narrower gap. So a place that symmetry doesn't fix is usually taken from those bands, and is only rough.", "The change that spin–orbit coupling makes to the gap is from HSE06 made self-consistent with it.", "Coordinates of k are in the reciprocal axes of the conventional cell."], "caution": "The crystal's structure or ground state is in some doubt; see the notes after the results.", "values": {"band_gap_eV": 3.6, "gap_type": "indirect", "valence_top_at": "near k = (0.48, 0, 0.16)", "conduction_bottom_at": "near k = (0.37, 1, −0.4)", "least_direct_gap_eV": 3.85, "least_direct_gap_at": "near k = (0.26, 1, −0.39)", "band_gap_with_spin_orbit_eV": 3.1, "least_direct_gap_with_spin_orbit_eV": 3.34}, "measured": ["Measured on BiTaO4 (phase not stated): band gap 2.7 eV.", "Measured on TaBiO4 (P-1): band gap 3.06 eV (powder, UV-vis diffuse reflectance).", "Measured on BiTaO4 (P-1): band gap 2.77 eV (powder, UV-visible diffuse reflectance)."], "structure": {"cell": {"a": 5.988, "b": 12.754, "c": 5.337, "beta": 112.09}, "sites": [["Bi", "4e", 0, 0.1723, 0.25], ["Ta", "4e", 0, 0.4326, 0.25], ["O", "8f", 0.1891, 0.455, 0.6452], ["O", "8f", 0.2325, 0.3229, 0.2786]], "relaxed_in": "r²SCAN", "starting_structure": "a calculated one from the Alexandria database"}, "ground_state": {"method": "r²SCAN", "program": "dft", "energy_above_hull_meV_per_atom": 147, "band_gap_eV": 2.84, "band_gap_with_spin_orbit_eV": 2.39, "magnetic_order": "none"}, "notes_on_the_results": {"notes": ["The remaining notes are on the crystal's structure and ground state.", "The crystal lies 147 meV per atom above another structure of this formula, a measured one (COD 1532721) in space group Pnna."]}, "run_times": {"this_property": ["HSE06 single point with band energies, 2 runs (12 atoms): 14 s (48 k-points, bands at 8 k-points) and 14 s (3×3×3 k-mesh, bands at 5 k-points) on 16 vCPUs (AMD EPYC).", "HSE06+SOC single point with band energies (12 atoms, 3×3×3 k-mesh, bands at 5 k-points): 85 s on 16 vCPUs (AMD EPYC).", "Together these used 30 vCPU-minutes."]}}